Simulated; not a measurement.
{"formula": "Gd4Si3S12", "space_group": "P2_1/c", "property": "relaxed structure and formation energy", "method": {"name": "r²SCAN", "program": "dft", "known_error": "On compounds other than oxides and halides in our tests, it missed measured formation enthalpies by 0.06 eV per atom and volumes by 1.6% on average. Its competing phases and elements may have used any of our builds. Put on one zero, their energies agreed within 0.13 meV per atom in nine of ten, but about one magnetic run in fifty ended in another state."}, "notes": ["A learned potential took the relaxation's first steps, and DFT finished it. No distortion of lower symmetry was looked for, except any that an order of spins or orbitals brings, so the crystal may be unstable against one.", "The hull is built from a list of measured and predicted phases of these elements, in the same method. Most of those were relaxed by a learned potential and then loosely by DFT, which in a few left the potential's cell as it was.", "A label such as Gd1 counts that element's sites, in the structure's order.", "The gap in r²SCAN is typically 20 to 30% too narrow, by our tests.", "r²SCAN can choose the wrong magnetic order, or give one to a crystal that really has none."], "caution": "Some of these results are doubtful; see the notes after them.", "structure": {"cell": {"a": 9.966, "b": 11.102, "c": 17.31, "beta": 111.05}, "sites": [["Gd", "4e", 0.0151, 0.0181, 0.1254], ["Gd", "4e", 0.1019, 0.6246, 0.132], ["Gd", "4e", 0.3162, 0.6509, 0.9405], ["Gd", "4e", 0.4675, 0.24, 0.2894], ["Si", "4e", 0.024, 0.2149, 0.7337], ["Si", "4e", 0.2578, 0.6184, 0.5601], ["Si", "4e", 0.3976, 0.0507, 0.618], ["S", "4e", 0.0666, 0.5436, 0.8125], ["S", "4e", 0.0983, 0.7398, 0.4865], ["S", "4e", 0.1079, 0.2117, 0.8637], ["S", "4e", 0.1573, 0.6658, 0.3117], ["S", "4e", 0.1846, 0.2229, 0.191], ["S", "4e", 0.1843, 0.0558, 0.0275], ["S", "4e", 0.1927, 0.0243, 0.5247], ["S", "4e", 0.2642, 0.653, 0.6828], ["S", "4e", 0.381, 0.523, 0.2283], ["S", "4e", 0.4486, 0.064, 0.4061], ["S", "4e", 0.4577, 0.6551, 0.5526], ["S", "4e", 0.476, 0.2268, 0.6276]], "relaxed_in": "r²SCAN", "before_relaxation": {"source": "a measured one from the Crystallography Open Database", "space_group": "P2_1/c", "cell": {"a": 9.867, "b": 10.997, "c": 17.237, "beta": 111.28}, "sites": [["Gd", "4e", 0.0138, 0.0169, 0.1251], ["Gd", "4e", 0.097, 0.623, 0.1298], ["Gd", "4e", 0.3175, 0.6526, 0.94], ["Gd", "4e", 0.4653, 0.2405, 0.289], ["Si", "4e", 0.0239, 0.2155, 0.7336], ["Si", "4e", 0.2611, 0.6158, 0.5608], ["Si", "4e", 0.3949, 0.054, 0.6167], ["S", "4e", 0.0696, 0.5431, 0.8114], ["S", "4e", 0.0997, 0.7383, 0.4866], ["S", "4e", 0.1139, 0.213, 0.864], ["S", "4e", 0.159, 0.6643, 0.3112], ["S", "4e", 0.1824, 0.2244, 0.1882], ["S", "4e", 0.1863, 0.0591, 0.0281], ["S", "4e", 0.1886, 0.0267, 0.5222], ["S", "4e", 0.2641, 0.6529, 0.683], ["S", "4e", 0.3782, 0.5197, 0.2273], ["S", "4e", 0.4499, 0.063, 0.4059], ["S", "4e", 0.4628, 0.6518, 0.5535], ["S", "4e", 0.4738, 0.2311, 0.6263]]}}, "values": {"formation_energy_eV_per_atom": -1.624, "energy_above_hull_meV_per_atom": 0, "cohesive_energy_eV_per_atom": 5.07, "band_gap_eV": 2.32, "gap_is_direct": false, "least_direct_gap_eV": 2.35, "density_g_per_cm3": 4.08, "volume_Å3_per_atom": 23.52, "magnetic_order": "ferrimagnetic", "kind_of_order_is_decided_in_this_method": false, "net_moment_μB_per_formula_unit": 14.0, "dimensions_of_bonding": 3, "is_polar": false, "nearest_neighbours_Å": {"Si–S": 2.07, "Gd–S": 2.73}, "neighbours": {"Gd1 and Gd3": "8 S at 2.80 to 3.17 Å", "Gd2": "8 S (7 at 2.79 to 2.99 and 1 at 3.39 Å)", "Gd4": "7 S (6 at 2.73 to 2.92 and 1 at 3.33 Å)", "Si1, Si2 and Si3": "4 S at 2.07 to 2.15 Å [SiS₄ tetrahedron, angles 103 to 116°]", "S1, S2, S4, S8 and S10": "1 Si at 2.12 to 2.15 Å and 3 Gd at 2.80 to 3.17 Å", "S3, S5, S6, S11 and S12": "1 Si at 2.07 to 2.11 Å and 2 Gd at 2.73 to 2.90 Å", "S7 and S9": "1 Si at 2.12 to 2.14 Å and 3 Gd (2 at 2.87 to 2.95 and 1 at 3.33 to 3.39 Å)"}, "shortest_distances_of_other_pairs_Å": {"Gd–Si": 3.37}, "lowest_mixture_of_other_formulas": [{"formula": "Gd2S3", "space_group": "Pnma", "share_of_atoms": 0.526, "formation_energy_eV_per_atom": -2.356, "structure_is_from": "the Materials Project"}, {"formula": "SiS2", "space_group": "P2_1/c", "share_of_atoms": 0.474, "formation_energy_eV_per_atom": -0.761, "structure_is_by_analogy": true}], "energy_above_that_mixture_meV_per_atom": -23}, "measured": ["Measured at an unlisted temperature: a = 9.867 Å, b = 10.997 Å, c = 17.237 Å and β = 111.28° (Hatscher and Urland, Journal of Solid State Chemistry 172, 417, 2003; COD 1535101). The relaxed volume is 2.6% larger. In the measured cell, the relaxed fractional coordinates put every atom within 0.06 Å of its measured place.", "Measured: density 4.185 g/cm³ (monoclinic, single crystal, calculated from X-ray cell).", "Measured: volume 22.93 Å³/atom (diffraction)."], "notes_on_the_results": {"notes": ["The lowest orders that were compared lie within 1 meV per magnetic atom of each other, so in this method the crystal would order only below about 10 K, if at all, unless other pairs of spins couple more strongly.", "Through its 7 to 8 S, each Gd shares edges with 2 to 6 Gd and 3 to 4 Si, and corners with 3 to 7 Gd and 0 to 2 Si. Through its 4 S, Si1 shares edges with 4 Gd, and corners with 2 Gd. Through its 4 S, Si2 shares edges with 5 Gd. Through its 4 S, Si3 shares edges with 5 Gd, and a corner with 1 Gd.", "The formation energy is relative to ferromagnetic hcp Gd, diamond Si and orthorhombic S₈.", "The SiS₂ in the mixture lies 2 meV per atom below a measured form, which is in space group Ibam (COD 1010272).", "Another structure of this formula, one from the Materials Project in space group R3c, lies 15 meV per atom above the crystal.", "The relaxed crystal is itself among the listed phases, one from the Materials Project, and the Materials Project or the COD lists a sample in its space group.", "The magnetic order is undecided, since the lowest states are too close to rank with confidence.", "The band gap is indirect, from the zone-boundary point k = (0, 0.5, 0) to the zone-boundary point k = (0.5, 0, 0). Both edges of the gap belong to the majority spin. The least direct gap within one spin lies at the zone-boundary point k = (0, 0.5, 0). Here k is in the reciprocal axes of the conventional cell."]}, "run_times": {"relaxation_and_ground_state": ["The learned potential PET-OMat, first guess at the structure, which DFT may not use (76 atoms): 16 s on 4 vCPUs (AMD EPYC).", "r²SCAN single point, 40 runs (spin-polarised): from 12 s (76 atoms, 4 k-points, light settings) to 3.6 min (76 atoms, 24 k-points) on 16 vCPUs, summing to 22 min.", "r²SCAN single point, 25 runs (spin-polarised, light settings): from 41 s to 7.6 min (both of those: 76 atoms, 4 k-points) on 4 vCPUs, summing to 47 min.", "r²SCAN single point, 6 runs (spin-polarised): from 4 s (76 atoms, 4 k-points, light settings) to 7 s (76 atoms, 24 k-points) on one H100 GPU, summing to 29 s.", "r²SCAN relaxation (76 atoms, 6 k-points, spin-polarised, 6 steps): 70 s on 16 vCPUs (AMD EPYC).", "r²SCAN single point with band energies, 2 runs (76 atoms, 24 k-points, spin-polarised): 2.7 min (bands at 48 k-points) and 2.8 min (bands at 46 k-points) on 16 vCPUs (AMD EPYC).", "Together these used 11 vCPU-hours and 29 s of an H100."]}}